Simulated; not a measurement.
{"material": "amorphous SiO₂/largely crystalline HfO₂ with an oxide layer of 75% Sn and 25% Tc", "family": "dipole layers between amorphous silica and largely crystalline hafnia", "design": {"dopant": "Tc", "codopant": "Sn", "share": 75}, "added_cations_1e14_per_cm2": {"Sn": 5.44, "Tc": 1.81}, "method": "Learned potentials made this structure. NEP89 quenched the two films, and PET-MAD relaxed them, and then, with every mass set to 25 u, melted the middle of the stack at 5000 K, held it at 3200 K for 4.5 ps, cooled it to 1400 K in 9 ps and then to 100 K, and relaxed it. r²SCAN at 500 eV (PAW, Γ point, dipole correction) then relaxed it for up to 12 steps, towards 0.12 eV/Å. Atoms tagged 0 stayed where the potentials put them, and those tagged 2 moved as one body. The undoped stacks' and crystalline oxides' values were calculated beforehand in the DFT code, with the same PAW files. A threshold shift is the vacuum step of a blank, which is the same stack with a layer of HfO₂, less this stack's. In trials with Tc alone, no chain of bonds joined the silica to the hafnia in 8 of 11 cells. The shift of such a cell is that of two separate faces with the oxide between them, and not of a bonded gate stack.", "check_against_measurements": "This method missed its check: for six elements, differences between mean shifts were 0.32 V off, where 0.25 was allowed and predicting no change gives 0.44. That supports a large change's direction, and not its size. The other quantities are unchecked. No measured shift was compared for Sn. No measured shift was compared for Tc.", "limits": "There is no silicon channel, gate metal or fixed charge, and the layer was put at the interface by hand. The potentials have no explicit long-range electrostatics. PET-MAD's energies favour large dipoles more than r²SCAN's do, so it probably exaggerates differences between layers. The slab's free faces can set its gap. The melt's height is fixed by an assumed volume for each oxide, which the added thickness mostly repeats.", "note": "This is one small glass. Its step scatters from glass to glass by 0.6 to 1.2 V, depending on the layer, so only the mean of many is a prediction. A state's shares are as the DFT code divides it among the atoms, and another division would give other shares.", "zero_of_the_shifts": "The blank only adds HfO₂ to HfO₂, which should shift nothing, yet its vacuum step lies 0.26 ± 0.05 V from that of the stack with no layer, for an unknown cause. So the zero of these shifts is unsure by about that much, and those from the blank were mostly more negative than the measured ones.", "threshold_shift_of_all_cells_V": {"mean": 0.016, "standard_error": 0.079, "cells": 110, "mean_from_the_stack_with_no_layer": 0.303}, "left_out_of_the_mean_because": "the gap was under 0.2 eV", "r2SCAN": {"vacuum_step_hafnia_less_silica_eV": -0.803, "slab_gap_eV": 0.039, "highest_filled_state_shares": {"Si": 0.0, "O": 0.92, "Hf": 0.04, "Sn": 0.04, "Tc": 0.0}, "lowest_empty_state_shares": {"Si": 0.01, "O": 0.75, "Hf": 0.02, "Sn": 0.22, "Tc": 0.0}, "threshold_shift_V": -0.158, "largest_force_left_eV_per_angstrom": 0.578, "dopants": {"Sn": {"effective_coordination_number": 4.47, "oxygen_bond_angstrom": 2.016, "share_of_its_oxygens_on_Si": 0.3, "share_of_its_oxygens_on_Hf": 0.57}, "Tc": {"effective_coordination_number": 3.96, "oxygen_bond_angstrom": 1.713, "share_of_its_oxygens_on_Si": 0.0, "share_of_its_oxygens_on_Hf": 0.38}}, "Si_O_Si_bridges": 45, "oxygens_on_one_Si": 7, "O_O_bonds": 0}, "structure_from_the_learned_potentials": {"cell_angstrom": [10.5, 10.5, 30.0], "elements": "Si O Si O O Si Si O Si O O O O Si O Si O O O O Si O Si O O Si Si Si O O O O Si O O Si O O O Si O O O Si O Si O O O O O O O Si Si O O O O O O O Si Si Si O Si O O Si O O Hf Hf Hf Hf Hf O O O Hf Hf O Hf Hf O O O O O O Hf O O O O O O Hf Hf O Hf O O O O O O Hf O O O Hf O Hf O Hf Hf O O O O O Hf O Hf O O O O O Hf Hf O Hf Hf O O O O O O O O O Sn O O Sn O O Sn O Tc Sn O O O Tc O O O O O Sn O O O O O Sn", "tags": "111100101001000000000101111000010101001010100010101100110001111111110011222122222111221121121212111112121112121222121121221212121221122121112122111111111111111111111111111", "positions_angstrom": [[7.435, 4.824, 9.023], [4.204, 4.856, 11.27], [2.171, 7.827, 13.001], [6.746, 9.42, 18.967], [0.617, 8.298, 5.672], [5.634, 7.336, 8.353], [5.8, 4.633, 11.456], [6.863, 6.361, 8.803], [9.216, 0.641, 11.231], [8.092, 10.269, 7.749], [0.619, 5.64, 5.808], [6.306, 8.632, 9.516], [3.835, 1.949, 5.182], [0.667, 4.243, 6.638], [4.625, 6.351, 7.527], [8.202, 0.136, 6.154], [4.425, 3.103, 7.424], [7.179, 9.641, 5.342], [0.771, 4.534, 8.237], [8.822, 2.155, 8.383], [4.677, 1.736, 8.262], [6.403, 4.096, 10.065], [8.435, 2.931, 7.016], [2.263, 9.659, 9.995], [6.385, 6.156, 11.725], [3.538, 6.214, 10.73], [2.196, 2.216, 10.145], [1.352, 7.004, 6.268], [7.817, 1.752, 6.031], [5.42, 7.312, 5.181], [9.778, 3.491, 6.316], [10.305, 10.362, 10.302], [3.579, 0.453, 5.825], [8.906, 4.41, 9.726], [2.006, 3.444, 6.206], [2.72, 10.243, 11.473], [9.753, 10.49, 5.674], [1.272, 7.04, 7.902], [0.875, 7.004, 12.508], [5.799, 8.831, 5.747], [4.322, 10.092, 11.647], [2.869, 7.014, 5.72], [2.258, 1.304, 11.513], [7.788, 0.97, 8.797], [6.238, 1.427, 8.586], [0.658, 9.84, 6.17], [6.55, 8.407, 12.81], [2.009, 0.063, 5.616], [10.351, 6.578, 10.064], [0.725, 9.852, 7.779], [7.856, 0.571, 10.337], [9.499, 2.25, 11.345], [3.978, 0.544, 7.403], [3.627, 3.347, 6.028], [10.139, 6.395, 11.691], [1.402, 1.448, 8.954], [5.976, 8.555, 7.34], [4.214, 4.76, 5.429], [7.401, 4.099, 7.539], [4.228, 4.534, 20.338], [8.794, 7.118, 12.213], [3.764, 2.157, 9.611], [7.321, 6.941, 12.838], [0.962, 5.965, 9.044], [9.997, 3.673, 10.798], [4.486, 7.134, 9.791], [1.019, 10.406, 9.238], [10.438, 9.095, 15.848], [4.566, 9.791, 5.264], [4.319, 6.324, 5.924], [6.087, 3.749, 12.76], [2.232, 5.781, 9.985], [6.898, 4.426, 23.287], [9.486, 2.673, 24.386], [4.235, 9.676, 24.379], [2.505, 7.882, 19.099], [9.488, 9.673, 24.383], [8.339, 0.927, 24.811], [5.489, 6.174, 22.803], [2.768, 6.175, 22.998], [1.652, 4.426, 23.29], [5.492, 6.255, 20.659], [0.26, 8.631, 18.878], [0.225, 2.823, 20.649], [9.485, 6.172, 24.385], [5.529, 4.429, 24.762], [6.892, 6.079, 19.178], [1.457, 4.43, 21.152], [0.279, 7.928, 24.752], [8.694, 4.076, 17.352], [7.676, 9.629, 15.247], [1.652, 7.927, 23.282], [6.832, 0.865, 17.38], [8.338, 4.426, 24.814], [1.328, 0.903, 16.759], [0.278, 4.422, 24.76], [9.707, 3.642, 14.751], [3.903, 1.68, 20.034], [10.304, 7.547, 17.364], [3.657, 7.047, 16.137], [6.416, 2.936, 18.923], [6.901, 7.921, 23.284], [3.404, 7.293, 11.97], [2.765, 2.678, 23.002], [5.118, 8.276, 16.486], [8.959, 10.446, 12.63], [9.425, 6.34, 18.889], [0.24, 2.668, 22.804], [2.798, 4.502, 18.944], [8.019, 6.172, 22.992], [6.788, 7.735, 21.185], [5.486, 2.684, 22.803], [6.902, 0.926, 23.284], [2.765, 9.677, 22.991], [0.332, 9.581, 20.664], [5.528, 0.928, 24.751], [7.65, 0.833, 19.343], [2.74, 1.167, 18.52], [8.339, 7.919, 24.811], [4.171, 7.508, 20.032], [8.014, 2.678, 22.997], [3.088, 7.93, 24.809], [9.498, 7.824, 21.073], [4.236, 2.678, 24.388], [1.559, 7.886, 21.098], [1.649, 0.926, 23.284], [8.965, 2.439, 19.602], [3.088, 0.924, 24.81], [0.997, 4.129, 16.794], [0.237, 9.677, 22.798], [5.529, 7.926, 24.755], [8.079, 7.952, 19.628], [5.325, 2.751, 20.741], [3.088, 4.429, 24.819], [4.237, 6.177, 24.388], [0.136, 6.2, 20.664], [5.488, 9.672, 22.796], [8.958, 10.086, 20.139], [6.315, 3.119, 15.689], [6.704, 4.374, 21.16], [0.244, 6.171, 22.805], [0.978, 0.976, 21.133], [0.279, 0.921, 24.758], [8.011, 9.673, 23.002], [10.034, 4.798, 11.974], [6.72, 9.32, 16.937], [7.272, 6.102, 14.214], [1.978, 9.4, 12.634], [5.391, 8.539, 11.16], [9.289, 0.488, 17.617], [1.127, 3.423, 10.494], [7.162, 0.164, 13.63], [4.16, 0.69, 17.235], [10.291, 0.274, 16.262], [5.96, 4.623, 14.542], [9.737, 1.161, 14.953], [9.446, 4.553, 20.772], [9.938, 6.146, 15.794], [9.95, 4.454, 16.187], [4.362, 5.524, 15.046], [3.626, 6.002, 17.864], [1.452, 6.082, 19.127], [3.686, 3.195, 17.693], [2.28, 9.907, 19.348], [7.972, 4.35, 19.418], [8.369, 8.172, 17.469], [1.469, 2.799, 19.056], [1.939, 7.782, 17.096], [2.587, 7.595, 14.488], [6.68, 1.208, 21.054], [5.391, 2.259, 17.198]]}, "structure_after_r2SCAN": {"cell_angstrom": [10.5, 10.5, 30.0], "elements": "Si O Si O O Si Si O Si O O O O Si O Si O O O O Si O Si O O Si Si Si O O O O Si O O Si O O O Si O O O Si O Si O O O O O O O Si Si O O O O O O O Si Si Si O Si O O Si O O Hf Hf Hf Hf Hf O O O Hf Hf O Hf Hf O O O O O O Hf O O O O O O Hf Hf O Hf O O O O O O Hf O O O Hf O Hf O Hf Hf O O O O O Hf O Hf O O O O O Hf Hf O Hf Hf O O O O O O O O O Sn O O Sn O O Sn O Tc Sn O O O Tc O O O O O Sn O O O O O Sn", "tags": "111100101001000000000101111000010101001010100010101100110001111111110011222122222111221121121212111112121112121222121121221212121221122121112122111111111111111111111111111", "positions_angstrom": [[7.457, 4.834, 9.014], [4.286, 4.847, 11.34], [2.274, 7.795, 13.04], [7.027, 9.486, 19.097], [0.617, 8.298, 5.672], [5.634, 7.336, 8.353], [5.887, 4.631, 11.482], [6.863, 6.361, 8.803], [9.234, 0.67, 11.197], [8.092, 10.269, 7.749], [0.619, 5.64, 5.808], [6.311, 8.657, 9.527], [3.835, 1.949, 5.182], [0.667, 4.243, 6.638], [4.625, 6.351, 7.527], [8.202, 0.136, 6.154], [4.425, 3.103, 7.424], [7.179, 9.641, 5.342], [0.771, 4.534, 8.237], [8.822, 2.155, 8.383], [4.677, 1.736, 8.262], [6.447, 4.102, 10.074], [8.435, 2.931, 7.016], [2.274, 9.639, 10.013], [6.468, 6.17, 11.751], [3.599, 6.166, 10.735], [2.216, 2.205, 10.162], [1.352, 7.004, 6.268], [7.817, 1.752, 6.031], [5.42, 7.312, 5.181], [9.778, 3.491, 6.316], [10.323, 10.355, 10.316], [3.579, 0.453, 5.825], [8.939, 4.444, 9.721], [2.006, 3.444, 6.206], [2.741, 10.22, 11.489], [9.753, 10.49, 5.674], [1.272, 7.04, 7.902], [0.988, 6.931, 12.589], [5.799, 8.831, 5.747], [4.349, 10.066, 11.67], [2.869, 7.014, 5.72], [2.28, 1.279, 11.525], [7.788, 0.97, 8.797], [6.238, 1.427, 8.586], [0.658, 9.84, 6.17], [6.663, 8.427, 12.796], [2.009, 0.063, 5.616], [10.484, 6.567, 10.121], [0.725, 9.852, 7.779], [7.862, 0.564, 10.343], [9.508, 2.264, 11.325], [3.978, 0.544, 7.403], [3.627, 3.347, 6.028], [10.246, 6.378, 11.732], [1.415, 1.434, 8.981], [5.976, 8.555, 7.34], [4.214, 4.76, 5.429], [7.401, 4.099, 7.539], [4.586, 4.567, 20.446], [8.913, 7.165, 12.206], [3.777, 2.15, 9.624], [7.45, 6.94, 12.829], [1.032, 5.949, 9.04], [10.022, 3.689, 10.789], [4.533, 7.102, 9.8], [1.036, 10.388, 9.239], [10.738, 9.08, 15.991], [4.566, 9.791, 5.264], [4.319, 6.324, 5.924], [6.248, 3.741, 12.763], [2.336, 5.713, 9.934], [7.247, 4.487, 23.394], [9.835, 2.734, 24.493], [4.584, 9.736, 24.486], [2.763, 7.971, 19.206], [9.837, 9.734, 24.49], [8.688, 0.987, 24.918], [5.838, 6.235, 22.91], [3.117, 6.236, 23.106], [2.001, 4.487, 23.397], [5.809, 6.283, 20.779], [0.554, 8.555, 18.979], [0.546, 2.882, 20.767], [9.834, 6.233, 24.492], [5.878, 4.49, 24.869], [7.185, 6.143, 19.294], [1.814, 4.479, 21.223], [0.628, 7.989, 24.859], [8.589, 4.217, 17.425], [7.801, 9.556, 15.312], [2.001, 7.987, 23.389], [7.221, 0.886, 17.426], [8.687, 4.487, 24.921], [1.921, 0.713, 16.867], [0.628, 4.482, 24.867], [9.052, 3.734, 14.724], [4.156, 1.721, 20.309], [10.548, 7.505, 17.452], [3.916, 7.034, 16.11], [6.736, 2.928, 19.043], [7.25, 7.982, 23.391], [3.48, 7.276, 11.965], [3.114, 2.739, 23.109], [5.376, 8.242, 16.576], [8.997, 10.482, 12.629], [9.694, 6.304, 19.014], [0.59, 2.729, 22.911], [3.087, 4.508, 19.145], [8.368, 6.233, 23.099], [7.069, 7.809, 21.276], [5.835, 2.745, 22.91], [7.251, 0.987, 23.391], [3.114, 9.737, 23.098], [0.637, 9.628, 20.77], [5.877, 0.988, 24.858], [7.997, 0.916, 19.413], [3.073, 1.21, 18.751], [8.688, 7.98, 24.918], [4.476, 7.389, 19.89], [8.363, 2.738, 23.104], [3.438, 7.99, 24.916], [9.803, 7.882, 21.178], [4.585, 2.738, 24.496], [1.89, 7.925, 21.194], [1.998, 0.986, 23.392], [9.307, 2.547, 19.659], [3.437, 0.985, 24.917], [0.616, 3.335, 16.553], [0.586, 9.738, 22.905], [5.878, 7.987, 24.862], [8.372, 8.024, 19.753], [5.664, 2.773, 20.867], [3.437, 4.49, 24.926], [4.586, 6.237, 24.495], [0.457, 6.258, 20.787], [5.837, 9.732, 22.903], [9.308, 10.14, 20.136], [6.408, 3.018, 15.663], [7.039, 4.438, 21.255], [0.593, 6.232, 22.912], [1.274, 1.036, 21.215], [0.628, 0.982, 24.865], [8.36, 9.734, 23.109], [10.061, 4.79, 11.994], [6.934, 9.338, 17.099], [7.453, 6.128, 14.212], [2.028, 9.357, 12.658], [5.394, 8.505, 11.156], [9.756, 0.69, 17.567], [1.153, 3.419, 10.509], [7.298, -0.122, 13.642], [4.57, 0.665, 17.563], [10.834, 0.299, 16.315], [6.223, 4.576, 14.557], [10.474, 1.148, 14.914], [9.78, 4.608, 20.953], [10.325, 5.934, 15.999], [9.785, 4.277, 16.153], [4.652, 5.585, 14.939], [3.78, 5.729, 17.657], [1.775, 6.111, 19.204], [4.026, 3.164, 17.888], [2.507, 9.952, 19.506], [8.317, 4.446, 19.564], [8.633, 8.186, 17.553], [1.781, 2.866, 19.134], [2.284, 7.743, 17.204], [2.778, 7.597, 14.509], [7.05, 1.255, 21.137], [5.734, 2.264, 17.341]]}, "run_times": ["melt and quench of 2 cells with the learned potential PET-MAD, 64 runs (171 atoms): 4,347 to 7,940 s each on 4 vCPUs (AMD EPYC).", "r²SCAN relaxation, 126 runs (171 atoms): 133 to 1,594 s each on 16 vCPUs (AMD EPYC, Intel Xeon).", "HSE06 single point, 4 runs (171 atoms): 742 to 1,314 s each on 16 vCPUs (AMD EPYC)."]}